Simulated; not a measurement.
{"formula": "KCu2InCl6", "space_group": "R-3", "property": "relaxed structure and formation energy", "method": {"name": "r²SCAN+rVV10", "program": "dft"}, "notes": ["A learned potential took the relaxation's first steps, and DFT finished it. No distortion of lower symmetry was looked for, except any that an order of spins or orbitals brings, so the crystal may be unstable against one.", "The hull is built from a list of measured and predicted phases of these elements, in the same method. Most of those were relaxed by a learned potential and then loosely by DFT, which in a few left the potential's cell as it was.", "In our tests the cohesive energies of 22 transition metals missed by 0.4 eV per atom on average, and a compound carries its elements' errors in proportion.", "The formation energy is relative to bcc K, fcc Cu, fcc In and Cl₂ molecules.", "Our list of phases has no other structure of this formula, so none was compared.", "r²SCAN binds monovalent Cu in halides too weakly against divalent Cu and the metal, by 0.3 to 0.5 eV for each Cu atom in our tests against measurement. So it makes the real CuCl, CuBr and CuI unstable, and halides with less Cu too stable.", "r²SCAN+rVV10 puts Cu's and Ag's filled d levels too high, so such a compound's gap is typically 1 to 2 eV too narrow, and can close."], "values": {"formation_energy_eV_per_atom": -1.267, "energy_above_hull_meV_per_atom": 49, "cohesive_energy_eV_per_atom": 3.24, "band_gap_eV": 1.62, "gap_is_direct": false, "least_direct_gap_eV": 1.63, "density_g_per_cm3": 3.21, "volume_Å3_per_atom": 25.56, "magnetic_order": "none", "dimensions_of_bonding": 3, "is_polar": false, "nearest_neighbours_Å": {"Cu–Cl": 2.22, "In–Cl": 2.54, "K–Cl": 3.04}, "neighbours": {"K": "6 Cl at 3.04 Å [KCl₆ octahedron]", "Cu": "3 Cl at 2.22 Å [CuCl₃ trigonal plane]", "In": "6 Cl at 2.54 Å [InCl₆ octahedron]", "Cl": "1 Cu at 2.22 Å, 1 In at 2.54 Å (Cu–Cl–In 118°) and 1 K at 3.04 Å"}, "lowest_mixture_of_other_formulas": [{"formula": "Cu3Cl4", "space_group": "I-42m", "share_of_atoms": 0.35, "formation_energy_eV_per_atom": -0.725, "structure_is_from": "OQMD"}, {"formula": "K3InCl6", "space_group": "P2_1/c", "share_of_atoms": 0.333, "formation_energy_eV_per_atom": -2.017, "structure_is_from": "the Materials Project"}, {"formula": "InCl3", "space_group": "C2/m", "share_of_atoms": 0.267, "formation_energy_eV_per_atom": -1.461, "structure_is_by_analogy": true}, {"formula": "Cu", "share_of_atoms": 0.05}], "energy_above_that_mixture_meV_per_atom": 49}, "structure": {"cell": {"a": 6.711, "c": 19.661}, "sites": [["K", "3a", 0, 0, 0], ["Cu", "6c", 0, 0, 0.2312], ["In", "3b", 0, 0, 0.5], ["Cl", "18f", 0.0129, 0.3698, 0.0925]], "relaxed_in": "r²SCAN+rVV10", "before_relaxation": {"source": "a calculated one from the Alexandria database", "space_group": "R-3", "cell": {"a": 6.806, "c": 20.907}, "sites": [["K", "3a", 0, 0, 0], ["Cu", "6c", 0, 0, 0.2317], ["In", "3b", 0, 0, 0.5], ["Cl", "18f", 0.0121, 0.3721, 0.0947]]}}, "notes_on_the_results": {"notes": ["Through its 3 Cl, Cu shares corners with 3 In. Through its 6 Cl, In shares corners with 6 Cu. That count leaves out K.", "No moments survive from a start with parallel spins.", "The band gap is indirect, from the zone-boundary point k = (0, 0, 1.5) to Γ. The least direct gap lies at Γ. Here k is in the reciprocal axes of the conventional cell."], "on_the_method": {"known_error": "On compounds with a large volume per atom in our tests, it missed measured formation enthalpies by 0.06 eV per atom and volumes by 1.7% on average. Its competing phases and elements may have used any of our builds. Put on one zero, their energies agreed within 0.13 meV per atom in nine of ten, but about one magnetic run in fifty ended in another state."}}, "run_times": {"relaxation_and_ground_state": ["The learned potential PET-MAD, first guess at the structure, which DFT may not use (10 atoms): 15 s on 4 vCPUs (Intel Xeon).", "r²SCAN+rVV10 single point, 2 runs (10 atoms): 13 s (196 k-points) and 14 s (50 k-points, spin-polarised) on 4 vCPUs (Intel Xeon).", "r²SCAN+rVV10 relaxation (10 atoms, 50 k-points, 7 steps): 6 s on 16 vCPUs (AMD EPYC).", "r²SCAN+rVV10 single point with band energies, 2 runs (10 atoms, 50 k-points): 6 s (bands at 6 k-points) and 10 s (bands at 40 k-points) on 4 vCPUs (Intel Xeon).", "Together these used 5.5 vCPU-minutes."]}}